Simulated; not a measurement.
{"formula": "K2UPuS4", "space_group": "P2/m", "property": "orbital make-up of the electronic states", "method": {"name": "r²SCAN+rVV10, with Löwdin's projections of the states", "program": "our DFT code", "known_error": "In our tests on 61 crystals, our DFT code and VASP agreed within 0.05 eV on a centre and 1 point on a share nine times in ten, but another choice of orbitals often changes a share by 10 to 60% of itself, and typically moves a centre by 0.1 eV, or by 0.3 for an early metal's d and 0.7 for a metal's p."}, "notes": ["Our DFT code projects the states on free atoms' orbitals, made orthogonal by Löwdin's method, and our own script averages over energy, so counts and shares are approximate.", "A shell's centre is the mean energy of the middle 80% of its filled states, over all its element's atoms, and its marks are the means around their 10% and 90% points. Its count includes its share of the bonds, so a formally empty shell has one too.", "Energies are from the Fermi level, and states are counted down to −12 eV, or −17 for K 3p, U 6d, Pu 6d and S 3p. A shell may have gaps between its marks, so its centre is a mean and needn't be a level. Weight in a distant band can pull a mark far out, and the centre too.", "In reality the 5f states of U and Pu are much changed by spin–orbit coupling and by correlation, which are left out, so their figures are only a rough guide.", "Densities of states are of both spins, and are converged to about 5%, except beside narrow peaks and in dips. Those at the Fermi level are averaged over about 0.1 eV, so beside a steep edge they take in its tail.", "The empty d shell of K isn't projected on, though those of Ca, Sr and Ba are. So the other atoms' figures take in part of that weight, and can read up to about a fifth higher than they would beside one of those three.", "The rest of the states lies in shells that aren't named, such as most elements' outer s, or in no orbital, as between the atoms. Most metals' empty p shells aren't projected on, so their neighbours' counts and shares take in part of that weight.", "The d shells of U and Pu are wide enough to take in part of the neighbours' states, so their weight in the filled states and at the Fermi level can be too high.", "The remaining notes are on the crystal's structure and ground state.", "A partly filled 5f shell has several states in r²SCAN, and a calculation can end in one that is up to 0.1 eV per atom above the lowest, with another gap and another ranking of the magnetic orders.", "The ground state's moments on uranium and plutonium are the spins alone, without the orbital moments that spin–orbit coupling brings. The real moments on uranium and plutonium, and their order, may be quite different, or they may vanish.", "r²SCAN puts the filled 5f levels of uranium and plutonium too high and the empty ones too low, which can close a gap, and then makes its magnetic order unreliable.", "r²SCAN+rVV10 can give a metal moments that are too large, or that the real one lacks, and can choose the wrong order."], "caution": "The crystal's structure or ground state is in some doubt; see the notes after the results.", "structure": {"cell": {"a": 7.129, "b": 4.132, "c": 7.661, "beta": 108.03}, "sites": [["K", "1a", 0, 0, 0], ["K", "1e", 0.5, 0.5, 0], ["U", "1f", 0, 0.5, 0.5], ["Pu", "1g", 0.5, 0, 0.5], ["S", "2m", 0.2355, 0, 0.7092], ["S", "2n", 0.2621, 0.5, 0.2924]], "relaxed_in": "r²SCAN+rVV10", "starting_structure": "a calculated one from the Alexandria database"}, "values": {"filled_shells": {"K 3p": {"electrons_per_atom": 6.0, "centre_eV": -15.0, "lower_mark_eV": -15.2, "upper_mark_eV": -14.7}, "U 6d": {"electrons_per_atom": 2.1, "centre_eV": null, "lower_mark_eV": null, "upper_mark_eV": -2.9}, "U 5f": {"electrons_per_atom": 3.1, "centre_eV": -0.7, "lower_mark_eV": -3.1, "upper_mark_eV": -0.2}, "Pu 6d": {"electrons_per_atom": 2.0, "centre_eV": null, "lower_mark_eV": null, "upper_mark_eV": -2.7}, "Pu 5f": {"electrons_per_atom": 5.3, "centre_eV": -1.15, "lower_mark_eV": -2.6, "upper_mark_eV": -0.6}, "S 3p": {"electrons_per_atom": 4.7, "centre_eV": -3.72, "lower_mark_eV": -4.8, "upper_mark_eV": -3.0}}, "mean_states_per_eV_per_atom_in_ranges_from_the_fermi_level": {"−1.5 to 0 eV": 0.61, "−0.3 to 0 eV": 0.26, "0 to 0.3 eV": 0.5, "0 to 1.5 eV": 0.64}, "shares_at_the_fermi_level_percent": {"Pu 5f": 55, "U 5f": 31, "U 6d": 5, "S 3p": 4, "Pu 6d": 2, "the rest": 2}}, "ground_state": {"method": "r²SCAN+rVV10", "program": "our DFT code", "energy_above_hull_meV_per_atom": 2, "magnetic_order": "ferromagnetic", "kind_of_order_is_decided_in_this_method": false}, "notes_on_the_results": {"notes": ["Part of U 6d lies far down, among the s bands, which pull its lower mark down to −13.4 eV, and can pull its centre too, which comes out at −5.32 eV, so neither is given as a value.", "Part of Pu 6d lies far down, among the s bands, which pull its lower mark down to −13.4 eV, and can pull its centre too, which comes out at −5.65 eV, so neither is given as a value.", "Within 1.5 eV of the Fermi level the density of states, per eV and atom and averaged over about 0.1 eV, is highest (1.10) at −0.80 eV. It stays above half of that from −0.93 to −0.28 eV. Within 1.5 eV of the Fermi level it is lowest (0.14) at the lower end of that range.", "The remaining notes are on the crystal's structure and ground state.", "The magnetic order is undecided, since the lowest states are too close to rank with confidence."]}, "run_times": {"this_property": ["Our DFT code, r²SCAN+rVV10 single point with density of states (8 atoms, 270 k-points, 1,440-point k-mesh for the density of states, spin-polarised): 5.5 min on 16 vCPUs (Intel Xeon)."]}}